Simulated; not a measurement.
{"formula": "Cs3RbTe2", "space_group": "P-4m2", "property": "band gap", "method": {"name": "HSE06, without phonons or spin–orbit coupling, but for the values that name the coupling", "program": "dft", "known_error": "In our tests on 150 semiconductors to which it gave 1 to 4 eV, HSE06 missed the measured gap by 0.3 eV on average, and was up to about 1 eV too narrow in ionic ones."}, "notes": ["The change that spin–orbit coupling makes to the gap is from HSE06 made self-consistent with it.", "In our tests on 16 gaps under 4 eV, HSE06 with the coupling was 0.2 eV narrower than measured on average, and it can be 1 eV narrower in an ionic crystal."], "structure": {"cell": {"a": 6.205, "c": 8.771}, "sites": [["Cs", "1a", 0, 0, 0], ["Cs", "1b", 0.5, 0.5, 0], ["Cs", "1c", 0.5, 0.5, 0.5], ["Rb", "1d", 0, 0, 0.5], ["Te", "2g", 0, 0.5, 0.2564]], "relaxed_in": "r²SCAN+rVV10", "starting_structure": "a calculated one from the Open Quantum Materials Database"}, "values": {"band_gap_eV": 2.56, "gap_type": "indirect", "valence_top_at": "M", "conduction_bottom_at": "Γ", "least_direct_gap_eV": 2.63, "least_direct_gap_at": "Γ", "band_gap_with_spin_orbit_eV": 2.42, "gap_type_with_spin_orbit": "indirect, but nearly direct", "least_direct_gap_with_spin_orbit_eV": 2.44}, "ground_state": {"method": "r²SCAN+rVV10", "program": "dft", "energy_above_hull_meV_per_atom": 34, "band_gap_eV": 2.02, "band_gap_with_spin_orbit_eV": 1.9, "magnetic_order": "none"}, "run_times": {"this_property": ["HSE06 single point with band energies, 2 runs (6 atoms): 10 s (18 k-points, bands at 1 k-point) and 31 s (32 k-points, bands at 2 k-points) on 16 vCPUs (Intel Xeon).", "HSE06+SOC single point with band energies (6 atoms, 18 k-points, bands at 1 k-point): 56 s on 16 vCPUs (Intel Xeon).", "Together these used 26 vCPU-minutes."]}}